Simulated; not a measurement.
{"material": "amorphous B₀.₅Ti₀.₅O₁.₅N₀.₁₇ on 4H-SiC", "family": "amorphous insulators on GaN and silicon carbide", "design": {"channel": "4H-SiC", "host": "B", "guest": "Ti", "share": 0.5, "nitrogen": 0.1}, "what": "one periodic stack of amorphous B₀.₅Ti₀.₅O₁.₅N₀.₁₇ and 4H-SiC(0001), with two interfaces", "formula": "Ti20B20C120H24N8O70Si120", "method": "Quenched from the melt with the learned potential PET-MAD, and partly relaxed in r²SCAN with the channel's inner planes held. The barriers use this stack's line-up, HSE06 edges for the channel, and dielectric-dependent PBE0 edges for the vibrating glass. The channel is two mirrored halves, whose backs are capped with hydrogen and face each other across a gap.", "check_against_measurements": {"summary": "Barriers for holes were compared with 18 photoemission values from three groups, mostly of simple oxides on GaN. A change of insulator within one group's values was 0.63 eV off, against 1.03 eV for predicting no change, but among the metal oxides alone it was hardly better than predicting no change. Barriers for electrons failed the same check (1.6 eV off, no better than no change), and oxynitrides, the interface's own dipole and the other properties are unchecked.", "properties": {"barrier for holes": {"bar": "missed, with an error in a change of 0.63 eV, where 0.5 was allowed and predicting no change gives 1.03", "least_change_taken_as_resolved": "0.65 eV"}}, "failed": {"barrier for electrons": "an error in a change of 1.63 eV, against a bar of 0.50 and 1.60 for predicting no change"}}, "known_limit": "Against 12 measured cases on GaN and SiC, ten of this method's conduction edges were within about 0.8 eV, as often high as low. MgO's was about 3 eV too low, and that of an oxide of Al and Ti 1.5 eV too high. So a change in the barrier for electrons between insulators was no better than predicting none.", "caveats": ["By our own rule, a cell is partly crystallised if its cations' strongest Bragg peak is over half a perfect crystal's. Glassy ones have 0.15 to 0.4 of it, and some lie between.", "The hybrid's gaps of these glasses can miss those of real films by about 2 eV either way. Silica's is 9.9 eV against a measured 8.9 (Afanas'ev and Stesmans, 2000), and MgO's barriers on GaN are 2.3 eV for holes and 0.1 for electrons, against a measured 1.2 and 2.8 (Supardan and colleagues, 2019)."], "quench_ps": 13.8, "partly_crystallised": false, "strongest_bragg_peak_of_the_cations": 0.223, "barriers_ev": {"electrons": 0.224, "holes": 1.712}, "r2scan_gap_at_one_k_point_ev": 2.016, "largest_force_left_ev_angstrom": 0.062, "structure_from_learned_potential": {"lattice_angstrom": [[9.228, 5.328, 0.0], [-9.228, 5.328, 0.0], [0.0, 0.0, 46.287]], "sites_fractional": [["Si", 0.9982, 0.5024, 0.5915], ["Si", 0.1694, 0.8384, 0.5912], ["Si", 0.9992, 0.9987, 0.5931], ["Si", 0.17, 0.3394, 0.5919], ["Si", 0.3318, 0.6663, 0.5914], ["Si", 0.334, 0.1684, 0.593], ["Si", 0.4999, 0.5048, 0.5937], ["Si", 0.6673, 0.8422, 0.5924], ["Si", 0.5, 0.0056, 0.5906], ["Si", 0.6677, 0.3364, 0.5916], ["Si", 0.8367, 0.671, 0.5909], ["Si", 0.8322, 0.1703, 0.592], ["C", 0.1668, 0.669, 0.5787], ["C", 0.3342, 0.0045, 0.5776], ["C", 0.1664, 0.1686, 0.5802], ["C", 0.3356, 0.5028, 0.5771], ["C", 0.4981, 0.8359, 0.5788], ["C", 0.4996, 0.3372, 0.5798], ["C", 0.6674, 0.6716, 0.5801], ["C", 0.8356, 0.0042, 0.5789], ["C", 0.6669, 0.1696, 0.5775], ["C", 0.8325, 0.5026, 0.5774], ["C", 0.0017, 0.8361, 0.5776], ["C", 0.0012, 0.3359, 0.5791], ["Si", 0.1666, 0.6669, 0.5377], ["Si", 0.3335, 0.0011, 0.5373], ["Si", 0.1665, 0.1668, 0.5384], ["Si", 0.3339, 0.5002, 0.5373], ["Si", 0.4995, 0.8336, 0.5377], ["Si", 0.4995, 0.334, 0.5383], ["Si", 0.6663, 0.6673, 0.5382], ["Si", 0.8339, 0.0007, 0.5379], ["Si", 0.6667, 0.1672, 0.5373], ["Si", 0.8331, 0.5004, 0.5373], ["Si", 0.0002, 0.8338, 0.5374], ["Si", 0.0002, 0.3337, 0.5379], ["C", 0.1667, 0.5, 0.5242], ["C", 0.3333, 0.8333, 0.5242], ["C", 0.1667, 1.0, 0.5242], ["C", 0.3333, 0.3333, 0.5242], ["C", 0.5, 0.6667, 0.5242], ["C", 0.5, 0.1667, 0.5242], ["C", 0.6667, 0.5, 0.5242], ["C", 0.8333, 0.8333, 0.5242], ["C", 0.6667, 1.0, 0.5242], ["C", 0.8333, 0.3333, 0.5242], ["C", 0.0, 0.6667, 0.5242], ["C", 0.0, 0.1667, 0.5242], ["Si", 0.1667, 0.5, 0.4833], ["Si", 0.3333, 0.8333, 0.4833], ["Si", 0.1667, 1.0, 0.4833], ["Si", 0.3333, 0.3333, 0.4833], ["Si", 0.5, 0.6667, 0.4833], ["Si", 0.5, 0.1667, 0.4833], ["Si", 0.6667, 0.5, 0.4833], ["Si", 0.8333, 0.8333, 0.4833], ["Si", 0.6667, 1.0, 0.4833], ["Si", 0.8333, 0.3333, 0.4833], ["Si", 0.0, 0.6667, 0.4833], ["Si", 0.0, 0.1667, 0.4833], ["C", 0.1667, 0.6667, 0.4696], ["C", 0.3333, 0.0, 0.4696], ["C", 0.1667, 0.1667, 0.4696], ["C", 0.3333, 0.5, 0.4696], ["C", 0.5, 0.8333, 0.4696], ["C", 0.5, 0.3333, 0.4696], ["C", 0.6667, 0.6667, 0.4696], ["C", 0.8333, 0.0, 0.4696], ["C", 0.6667, 0.1667, 0.4696], ["C", 0.8333, 0.5, 0.4696], ["C", 0.0, 0.8333, 0.4696], ["C", 0.0, 0.3333, 0.4696], ["Si", 0.1667, 0.6667, 0.4288], ["Si", 0.3333, 0.0, 0.4288], ["Si", 0.1667, 0.1667, 0.4288], ["Si", 0.3333, 0.5, 0.4288], ["Si", 0.5, 0.8333, 0.4288], ["Si", 0.5, 0.3333, 0.4288], ["Si", 0.6667, 0.6667, 0.4288], ["Si", 0.8333, 0.0, 0.4288], ["Si", 0.6667, 0.1667, 0.4288], ["Si", 0.8333, 0.5, 0.4288], ["Si", 0.0, 0.8333, 0.4288], ["Si", 0.0, 0.3333, 0.4288], ["C", 1.0, 0.5, 0.4154], ["C", 0.1667, 0.8333, 0.4154], ["C", 0.0, 0.0, 0.4154], ["C", 0.1667, 0.3333, 0.4154], ["C", 0.3333, 0.6667, 0.4154], ["C", 0.3333, 0.1667, 0.4154], ["C", 0.5, 0.5, 0.4154], ["C", 0.6667, 0.8333, 0.4154], ["C", 0.5, 1.0, 0.4154], ["C", 0.6667, 0.3333, 0.4154], ["C", 0.8333, 0.6667, 0.4154], ["C", 0.8333, 0.1667, 0.4154], ["Si", 1.0, 0.5, 0.3745], ["Si", 0.1667, 0.8333, 0.3745], ["Si", 0.0, 0.0, 0.3745], ["Si", 0.1667, 0.3333, 0.3745], ["Si", 0.3333, 0.6667, 0.3745], ["Si", 0.3333, 0.1667, 0.3745], ["Si", 0.5, 0.5, 0.3745], ["Si", 0.6667, 0.8333, 0.3745], ["Si", 0.5, 1.0, 0.3745], ["Si", 0.6667, 0.3333, 0.3745], ["Si", 0.8333, 0.6667, 0.3745], ["Si", 0.8333, 0.1667, 0.3745], ["C", 0.1667, 0.6667, 0.3608], ["C", 0.3333, 0.0, 0.3608], ["C", 0.1667, 0.1667, 0.3608], ["C", 0.3333, 0.5, 0.3608], ["C", 0.5, 0.8333, 0.3608], ["C", 0.5, 0.3333, 0.3608], ["C", 0.6667, 0.6667, 0.3608], ["C", 0.8333, 0.0, 0.3608], ["C", 0.6667, 0.1667, 0.3608], ["C", 0.8333, 0.5, 0.3608], ["C", 0.0, 0.8333, 0.3608], ["C", 0.0, 0.3333, 0.3608], ["H", 0.1667, 0.6667, 0.3377], ["H", 0.3333, 0.0, 0.3377], ["H", 0.1667, 0.1667, 0.3377], ["H", 0.3333, 0.5, 0.3377], ["H", 0.5, 0.8333, 0.3377], ["H", 0.5, 0.3333, 0.3377], ["H", 0.6667, 0.6667, 0.3377], ["H", 0.8333, 0.0, 0.3377], ["H", 0.6667, 0.1667, 0.3377], ["H", 0.8333, 0.5, 0.3377], ["H", 0.0, 0.8333, 0.3377], ["H", 0.0, 0.3333, 0.3377], ["Si", 0.0032, 0.5018, 0.0004], ["Si", 0.1689, 0.8341, 0.0022], ["Si", 0.9967, 0.9993, 0.0006], ["Si", 0.1652, 0.3351, 0.9999], ["Si", 0.334, 0.6667, 0.9999], ["Si", 0.3303, 0.1661, 0.999], ["Si", 0.5001, 0.5047, 0.0015], ["Si", 0.6659, 0.8366, 0.001], ["Si", 0.4929, 0.9979, 0.0003], ["Si", 0.6668, 0.3409, 0.9983], ["Si", 0.8347, 0.6706, 0.9995], ["Si", 0.8325, 0.1698, 0.9994], ["C", 0.1685, 0.6674, 0.0144], ["C", 0.3324, 0.0036, 0.0147], ["C", 0.1654, 0.1672, 0.0126], ["C", 0.3327, 0.5006, 0.0141], ["C", 0.4989, 0.8347, 0.0137], ["C", 0.4976, 0.3342, 0.0126], ["C", 0.6683, 0.6703, 0.0142], ["C", 0.8317, 0.0027, 0.0139], ["C", 0.663, 0.1689, 0.0115], ["C", 0.8349, 0.503, 0.0128], ["C", 0.0006, 0.834, 0.0136], ["C", 0.9985, 0.3334, 0.014], ["Si", 0.1671, 0.6664, 0.0547], ["Si", 0.3334, 0.0011, 0.0549], ["Si", 0.1667, 0.1669, 0.054], ["Si", 0.3331, 0.5001, 0.0546], ["Si", 0.4997, 0.8334, 0.0545], ["Si", 0.4994, 0.333, 0.054], ["Si", 0.6671, 0.6674, 0.0547], ["Si", 0.833, 0.0007, 0.0545], ["Si", 0.666, 0.1674, 0.0536], ["Si", 0.8335, 0.5005, 0.054], ["Si", 0.9997, 0.833, 0.0545], ["Si", 0.9997, 0.3332, 0.0544], ["C", 0.1667, 0.5, 0.0679], ["C", 0.3333, 0.8333, 0.0679], ["C", 0.1667, 1.0, 0.0679], ["C", 0.3333, 0.3333, 0.0679], ["C", 0.5, 0.6667, 0.0679], ["C", 0.5, 0.1667, 0.0679], ["C", 0.6667, 0.5, 0.0679], ["C", 0.8333, 0.8333, 0.0679], ["C", 0.6667, 1.0, 0.0679], ["C", 0.8333, 0.3333, 0.0679], ["C", 0.0, 0.6667, 0.0679], ["C", 0.0, 0.1667, 0.0679], ["Si", 0.1667, 0.5, 0.1088], ["Si", 0.3333, 0.8333, 0.1088], ["Si", 0.1667, 1.0, 0.1088], ["Si", 0.3333, 0.3333, 0.1088], ["Si", 0.5, 0.6667, 0.1088], ["Si", 0.5, 0.1667, 0.1088], ["Si", 0.6667, 0.5, 0.1088], ["Si", 0.8333, 0.8333, 0.1088], ["Si", 0.6667, 1.0, 0.1088], ["Si", 0.8333, 0.3333, 0.1088], ["Si", 0.0, 0.6667, 0.1088], ["Si", 0.0, 0.1667, 0.1088], ["C", 0.1667, 0.6667, 0.1224], ["C", 0.3333, 0.0, 0.1224], ["C", 0.1667, 0.1667, 0.1224], ["C", 0.3333, 0.5, 0.1224], ["C", 0.5, 0.8333, 0.1224], ["C", 0.5, 0.3333, 0.1224], ["C", 0.6667, 0.6667, 0.1224], ["C", 0.8333, 0.0, 0.1224], ["C", 0.6667, 0.1667, 0.1224], ["C", 0.8333, 0.5, 0.1224], ["C", 0.0, 0.8333, 0.1224], ["C", 0.0, 0.3333, 0.1224], ["Si", 0.1667, 0.6667, 0.1632], ["Si", 0.3333, 0.0, 0.1632], ["Si", 0.1667, 0.1667, 0.1632], ["Si", 0.3333, 0.5, 0.1632], ["Si", 0.5, 0.8333, 0.1632], ["Si", 0.5, 0.3333, 0.1632], ["Si", 0.6667, 0.6667, 0.1632], ["Si", 0.8333, 0.0, 0.1632], ["Si", 0.6667, 0.1667, 0.1632], ["Si", 0.8333, 0.5, 0.1632], ["Si", 0.0, 0.8333, 0.1632], ["Si", 0.0, 0.3333, 0.1632], ["C", 1.0, 0.5, 0.1767], ["C", 0.1667, 0.8333, 0.1767], ["C", 0.0, 0.0, 0.1767], ["C", 0.1667, 0.3333, 0.1767], ["C", 0.3333, 0.6667, 0.1767], ["C", 0.3333, 0.1667, 0.1767], ["C", 0.5, 0.5, 0.1767], ["C", 0.6667, 0.8333, 0.1767], ["C", 0.5, 1.0, 0.1767], ["C", 0.6667, 0.3333, 0.1767], ["C", 0.8333, 0.6667, 0.1767], ["C", 0.8333, 0.1667, 0.1767], ["Si", 1.0, 0.5, 0.2176], ["Si", 0.1667, 0.8333, 0.2176], ["Si", 0.0, 0.0, 0.2176], ["Si", 0.1667, 0.3333, 0.2176], ["Si", 0.3333, 0.6667, 0.2176], ["Si", 0.3333, 0.1667, 0.2176], ["Si", 0.5, 0.5, 0.2176], ["Si", 0.6667, 0.8333, 0.2176], ["Si", 0.5, 1.0, 0.2176], ["Si", 0.6667, 0.3333, 0.2176], ["Si", 0.8333, 0.6667, 0.2176], ["Si", 0.8333, 0.1667, 0.2176], ["C", 0.1667, 0.6667, 0.2312], ["C", 0.3333, 0.0, 0.2312], ["C", 0.1667, 0.1667, 0.2312], ["C", 0.3333, 0.5, 0.2312], ["C", 0.5, 0.8333, 0.2312], ["C", 0.5, 0.3333, 0.2312], ["C", 0.6667, 0.6667, 0.2312], ["C", 0.8333, 0.0, 0.2312], ["C", 0.6667, 0.1667, 0.2312], ["C", 0.8333, 0.5, 0.2312], ["C", 0.0, 0.8333, 0.2312], ["C", 0.0, 0.3333, 0.2312], ["H", 0.1667, 0.6667, 0.2543], ["H", 0.3333, 0.0, 0.2543], ["H", 0.1667, 0.1667, 0.2543], ["H", 0.3333, 0.5, 0.2543], ["H", 0.5, 0.8333, 0.2543], ["H", 0.5, 0.3333, 0.2543], ["H", 0.6667, 0.6667, 0.2543], ["H", 0.8333, 0.0, 0.2543], ["H", 0.6667, 0.1667, 0.2543], ["H", 0.8333, 0.5, 0.2543], ["H", 0.0, 0.8333, 0.2543], ["H", 0.0, 0.3333, 0.2543], ["O", 0.1668, 0.3477, 0.965], ["B", 0.3202, 0.9069, 0.9528], ["O", 0.0611, 0.6766, 0.777], ["O", 0.9413, 0.3769, 0.7601], ["N", 0.4719, 0.5133, 0.6314], ["O", 0.2281, 0.7416, 0.8149], ["O", 0.3209, 0.301, 0.7511], ["O", 0.6636, 0.8377, 0.9649], ["O", 0.616, 0.0722, 0.8168], ["O", 0.514, 0.2052, 0.792], ["O", 0.833, 0.0075, 0.9168], ["O", 0.1666, 0.3785, 0.7974], ["Ti", 0.7996, 0.4839, 0.8392], ["B", 0.5026, 0.2886, 0.8138], ["Ti", 0.8269, 0.8731, 0.9401], ["N", 0.7623, 0.2307, 0.7231], ["O", 0.0135, 0.3516, 0.9139], ["O", 0.0261, 0.5058, 0.9655], ["B", 0.8204, 0.3535, 0.7053], ["B", 0.1868, 0.8181, 0.6971], ["O", 0.4998, 0.0221, 0.6265], ["B", 0.5983, 0.1439, 0.793], ["N", 0.6793, 0.3393, 0.6286], ["Ti", 0.2428, 0.2675, 0.7873], ["O", 0.456, 0.9736, 0.9652], ["O", 0.3069, 0.9247, 0.9237], ["B", 0.8092, 0.2563, 0.7529], ["Ti", 0.0492, 0.4839, 0.8818], ["B", 0.3294, 0.5062, 0.631], ["O", 0.8743, 0.141, 0.8143], ["Ti", 0.6756, 0.1816, 0.6498], ["O", 0.8348, 0.0172, 0.7139], ["B", 0.6811, 0.5911, 0.7542], ["O", 0.7126, 0.5485, 0.6801], ["O", 0.6846, 0.7, 0.9227], ["O", 0.2231, 0.5922, 0.737], ["N", 0.7168, 0.1578, 0.7749], ["O", 0.0739, 0.9636, 0.9138], ["O", 0.3266, 0.6345, 0.6268], ["Ti", 0.0491, 0.5673, 0.7464], ["N", 0.691, 0.1863, 0.908], ["N", 0.1816, 0.8568, 0.6281], ["O", 0.0889, 0.7557, 0.7195], ["N", 0.5106, 0.1218, 0.6793], ["B", 0.2709, 0.7598, 0.8429], ["O", 0.0945, 0.7897, 0.8801], ["O", 0.4062, 0.5536, 0.6919], ["O", 0.6486, 0.7691, 0.6712], ["O", 0.8516, 0.6742, 0.6266], ["O", 0.8868, 0.49, 0.8742], ["B", 0.0383, 0.9387, 0.7946], ["B", 0.8767, 0.9406, 0.7022], ["O", 0.1902, 0.8406, 0.967], ["B", 0.3825, 0.401, 0.9137], ["O", 0.8928, 0.8456, 0.7908], ["O", 0.1309, 0.8921, 0.804], ["B", 0.1393, 0.7713, 0.7987], ["Ti", 0.8807, 0.6661, 0.7047], ["O", 0.7903, 0.6854, 0.7363], ["O", 0.1953, 0.9343, 0.6804], ["O", 0.8889, 0.4937, 0.7172], ["Ti", 0.0275, 0.841, 0.6491], ["Ti", 0.8389, 0.5022, 0.6479], ["O", 0.8345, 0.6604, 0.8259], ["B", 0.6586, 0.8821, 0.6556], ["Ti", 0.5568, 0.5747, 0.6694], ["O", 0.323, 0.1529, 0.9627], ["B", 0.0787, 0.8726, 0.8964], ["B", 0.7481, 0.1147, 0.8028], ["O", 0.983, 0.5034, 0.6265], ["B", 0.469, 0.1575, 0.7072], ["Ti", 0.4906, 0.6918, 0.9368], ["O", 0.5148, 0.5242, 0.9658], ["O", 0.2674, 0.2615, 0.9114], ["Ti", 0.1632, 0.4951, 0.9432], ["O", 0.3619, 0.8832, 0.8578], ["O", 0.6582, 0.9955, 0.6696], ["O", 0.1654, 0.6201, 0.9126], ["O", 0.3538, 0.5107, 0.9183], ["O", 0.6941, 0.6053, 0.7835], ["O", 0.8306, 0.1749, 0.9644], ["Ti", 0.347, 0.0192, 0.6505], ["O", 0.6667, 0.3749, 0.9635], ["O", 0.3853, 0.3066, 0.8133], ["Ti", 0.3664, 0.6855, 0.7102], ["O", 0.608, 0.3551, 0.8344], ["O", 0.6654, 0.8725, 0.6265], ["O", 0.9, 0.4306, 0.8168], ["O", 0.4405, 0.1619, 0.8999], ["O", 0.4494, 0.2733, 0.7116], ["O", 0.0959, 0.0816, 0.7889], ["Ti", 0.2793, 0.1103, 0.9247], ["Ti", 0.6072, 0.033, 0.7096], ["N", 0.34, 0.6586, 0.9628], ["O", 0.5648, 0.4775, 0.7416], ["O", 0.8251, 0.678, 0.964], ["O", 0.0506, 0.3563, 0.8557], ["O", 0.2028, 0.3748, 0.6271], ["O", 0.4667, 0.7973, 0.909], ["O", 0.4657, 0.0652, 0.7281], ["O", 0.9237, 0.8629, 0.6896], ["O", 0.5212, 0.4247, 0.9139], ["O", 0.9756, 0.9837, 0.9659], ["B", 0.5653, 0.1737, 0.9035], ["O", 0.9818, 0.6674, 0.6702], ["Ti", 0.6529, 0.5196, 0.9428], ["Ti", 0.3077, 0.7929, 0.8938], ["Ti", 0.8427, 0.1827, 0.925], ["O", 0.2189, 0.6405, 0.8612], ["O", 0.994, 0.9737, 0.6282], ["O", 0.2849, 0.7757, 0.6897], ["Ti", 0.0043, 0.3351, 0.8181], ["B", 0.8098, 0.7057, 0.8001], ["O", 0.526, 0.8438, 0.7228], ["B", 0.4439, 0.3478, 0.7358], ["O", 0.8149, 0.172, 0.6269], ["O", 0.8118, 0.3454, 0.6754], ["O", 0.3367, 0.1558, 0.6288]]}, "structure_after_r2scan": {"lattice_angstrom": [[9.228, 5.328, 0.0], [-9.228, 5.328, 0.0], [0.0, 0.0, 46.287]], "sites_fractional": [["Si", 0.9989, 0.4996, 0.5914], ["Si", 0.1692, 0.8355, 0.5911], ["Si", 0.9984, 0.9952, 0.5934], ["Si", 0.1698, 0.3365, 0.5921], ["Si", 0.3324, 0.6638, 0.5914], ["Si", 0.334, 0.1654, 0.5934], ["Si", 0.5003, 0.5018, 0.593], ["Si", 0.6673, 0.8382, 0.5918], ["Si", 0.4997, 0.0017, 0.5904], ["Si", 0.6675, 0.3329, 0.5917], ["Si", 0.8365, 0.6679, 0.5909], ["Si", 0.8322, 0.1666, 0.5919], ["C", 0.1672, 0.6666, 0.5787], ["C", 0.3344, 0.0021, 0.5776], ["C", 0.1661, 0.1657, 0.5806], ["C", 0.3352, 0.5001, 0.577], ["C", 0.4982, 0.833, 0.5787], ["C", 0.4995, 0.334, 0.5797], ["C", 0.6679, 0.669, 0.5797], ["C", 0.8356, 0.0012, 0.5788], ["C", 0.6667, 0.1666, 0.5775], ["C", 0.8329, 0.5001, 0.5776], ["C", 0.0013, 0.8335, 0.5777], ["C", 0.0012, 0.3332, 0.579], ["Si", 0.1667, 0.6666, 0.5377], ["Si", 0.3334, 0.0006, 0.5373], ["Si", 0.1664, 0.1662, 0.5385], ["Si", 0.3338, 0.4999, 0.5372], ["Si", 0.4993, 0.833, 0.5376], ["Si", 0.4995, 0.3333, 0.5382], ["Si", 0.6666, 0.6668, 0.5381], ["Si", 0.8342, 0.0002, 0.5379], ["Si", 0.6666, 0.1667, 0.5373], ["Si", 0.8331, 0.4998, 0.5373], ["Si", 0.0002, 0.8334, 0.5374], ["Si", 0.0003, 0.3331, 0.5379], ["C", 0.1667, 0.5, 0.5242], ["C", 0.3333, 0.8333, 0.5242], ["C", 0.1667, 1.0, 0.5242], ["C", 0.3333, 0.3333, 0.5242], ["C", 0.5, 0.6667, 0.5242], ["C", 0.5, 0.1667, 0.5242], ["C", 0.6667, 0.5, 0.5242], ["C", 0.8333, 0.8333, 0.5242], ["C", 0.6667, 1.0, 0.5242], ["C", 0.8333, 0.3333, 0.5242], ["C", 0.0, 0.6667, 0.5242], ["C", 0.0, 0.1667, 0.5242], ["Si", 0.1667, 0.5, 0.4833], ["Si", 0.3333, 0.8333, 0.4833], ["Si", 0.1667, 1.0, 0.4833], ["Si", 0.3333, 0.3333, 0.4833], ["Si", 0.5, 0.6667, 0.4833], ["Si", 0.5, 0.1667, 0.4833], ["Si", 0.6667, 0.5, 0.4833], ["Si", 0.8333, 0.8333, 0.4833], ["Si", 0.6667, 1.0, 0.4833], ["Si", 0.8333, 0.3333, 0.4833], ["Si", 0.0, 0.6667, 0.4833], ["Si", 0.0, 0.1667, 0.4833], ["C", 0.1667, 0.6667, 0.4696], ["C", 0.3333, 0.0, 0.4696], ["C", 0.1667, 0.1667, 0.4696], ["C", 0.3333, 0.5, 0.4696], ["C", 0.5, 0.8333, 0.4696], ["C", 0.5, 0.3333, 0.4696], ["C", 0.6667, 0.6667, 0.4696], ["C", 0.8333, 0.0, 0.4696], ["C", 0.6667, 0.1667, 0.4696], ["C", 0.8333, 0.5, 0.4696], ["C", 0.0, 0.8333, 0.4696], ["C", 0.0, 0.3333, 0.4696], ["Si", 0.1667, 0.6667, 0.4288], ["Si", 0.3333, 0.0, 0.4288], ["Si", 0.1667, 0.1667, 0.4288], ["Si", 0.3333, 0.5, 0.4288], ["Si", 0.5, 0.8333, 0.4288], ["Si", 0.5, 0.3333, 0.4288], ["Si", 0.6667, 0.6667, 0.4288], ["Si", 0.8333, 0.0, 0.4288], ["Si", 0.6667, 0.1667, 0.4288], ["Si", 0.8333, 0.5, 0.4288], ["Si", 0.0, 0.8333, 0.4288], ["Si", 0.0, 0.3333, 0.4288], ["C", 1.0, 0.5, 0.4154], ["C", 0.1667, 0.8333, 0.4154], ["C", 0.0, 0.0, 0.4154], ["C", 0.1667, 0.3333, 0.4154], ["C", 0.3333, 0.6667, 0.4154], ["C", 0.3333, 0.1667, 0.4154], ["C", 0.5, 0.5, 0.4154], ["C", 0.6667, 0.8333, 0.4154], ["C", 0.5, 1.0, 0.4154], ["C", 0.6667, 0.3333, 0.4154], ["C", 0.8333, 0.6667, 0.4154], ["C", 0.8333, 0.1667, 0.4154], ["Si", 1.0, 0.5, 0.3745], ["Si", 0.1667, 0.8333, 0.3745], ["Si", 0.0, 0.0, 0.3745], ["Si", 0.1667, 0.3333, 0.3745], ["Si", 0.3333, 0.6667, 0.3745], ["Si", 0.3333, 0.1667, 0.3745], ["Si", 0.5, 0.5, 0.3745], ["Si", 0.6667, 0.8333, 0.3745], ["Si", 0.5, 1.0, 0.3745], ["Si", 0.6667, 0.3333, 0.3745], ["Si", 0.8333, 0.6667, 0.3745], ["Si", 0.8333, 0.1667, 0.3745], ["C", 0.1667, 0.6667, 0.3608], ["C", 0.3333, 0.0, 0.3608], ["C", 0.1667, 0.1667, 0.3608], ["C", 0.3333, 0.5, 0.3608], ["C", 0.5, 0.8333, 0.3608], ["C", 0.5, 0.3333, 0.3608], ["C", 0.6667, 0.6667, 0.3608], ["C", 0.8333, 0.0, 0.3608], ["C", 0.6667, 0.1667, 0.3608], ["C", 0.8333, 0.5, 0.3608], ["C", 0.0, 0.8333, 0.3608], ["C", 0.0, 0.3333, 0.3608], ["H", 0.1667, 0.6667, 0.3377], ["H", 0.3333, 0.0, 0.3377], ["H", 0.1667, 0.1667, 0.3377], ["H", 0.3333, 0.5, 0.3377], ["H", 0.5, 0.8333, 0.3377], ["H", 0.5, 0.3333, 0.3377], ["H", 0.6667, 0.6667, 0.3377], ["H", 0.8333, 0.0, 0.3377], ["H", 0.6667, 0.1667, 0.3377], ["H", 0.8333, 0.5, 0.3377], ["H", 0.0, 0.8333, 0.3377], ["H", 0.0, 0.3333, 0.3377], ["Si", 0.0028, 0.4994, 0.0005], ["Si", 0.1687, 0.8319, 0.0018], ["Si", 0.9965, 0.9964, 0.0002], ["Si", 0.1651, 0.332, 0.0003], ["Si", 0.3335, 0.6638, 1.0], ["Si", 0.3305, 0.1636, 0.9992], ["Si", 0.4998, 0.5018, 0.0018], ["Si", 0.665, 0.8336, 0.0011], ["Si", 0.4929, 0.9951, 0.0001], ["Si", 0.6666, 0.3376, 0.9987], ["Si", 0.8341, 0.6676, 0.9998], ["Si", 0.8321, 0.1667, 0.9996], ["C", 0.1679, 0.6655, 0.0143], ["C", 0.3324, 0.0012, 0.0145], ["C", 0.1649, 0.1643, 0.0126], ["C", 0.3325, 0.4981, 0.0143], ["C", 0.4988, 0.8326, 0.0137], ["C", 0.4976, 0.3319, 0.0128], ["C", 0.6677, 0.6679, 0.0143], ["C", 0.8317, 0.0001, 0.0137], ["C", 0.6628, 0.1662, 0.0115], ["C", 0.8347, 0.5005, 0.0129], ["C", 0.0007, 0.8319, 0.0135], ["C", 0.9982, 0.3311, 0.014], ["Si", 0.167, 0.6662, 0.0546], ["Si", 0.3333, 0.0007, 0.0547], ["Si", 0.1664, 0.1661, 0.054], ["Si", 0.3331, 0.4998, 0.0546], ["Si", 0.4996, 0.8329, 0.0544], ["Si", 0.4992, 0.3325, 0.0541], ["Si", 0.6671, 0.6671, 0.0547], ["Si", 0.833, 0.0002, 0.0544], ["Si", 0.6657, 0.1667, 0.0536], ["Si", 0.8337, 0.5001, 0.054], ["Si", 0.9999, 0.8327, 0.0544], ["Si", 0.9995, 0.3327, 0.0544], ["C", 0.1667, 0.5, 0.0679], ["C", 0.3333, 0.8333, 0.0679], ["C", 0.1667, 1.0, 0.0679], ["C", 0.3333, 0.3333, 0.0679], ["C", 0.5, 0.6667, 0.0679], ["C", 0.5, 0.1667, 0.0679], ["C", 0.6667, 0.5, 0.0679], ["C", 0.8333, 0.8333, 0.0679], ["C", 0.6667, 1.0, 0.0679], ["C", 0.8333, 0.3333, 0.0679], ["C", 0.0, 0.6667, 0.0679], ["C", 0.0, 0.1667, 0.0679], ["Si", 0.1667, 0.5, 0.1088], ["Si", 0.3333, 0.8333, 0.1088], ["Si", 0.1667, 1.0, 0.1088], ["Si", 0.3333, 0.3333, 0.1088], ["Si", 0.5, 0.6667, 0.1088], ["Si", 0.5, 0.1667, 0.1088], ["Si", 0.6667, 0.5, 0.1088], ["Si", 0.8333, 0.8333, 0.1088], ["Si", 0.6667, 1.0, 0.1088], ["Si", 0.8333, 0.3333, 0.1088], ["Si", 0.0, 0.6667, 0.1088], ["Si", 0.0, 0.1667, 0.1088], ["C", 0.1667, 0.6667, 0.1224], ["C", 0.3333, 0.0, 0.1224], ["C", 0.1667, 0.1667, 0.1224], ["C", 0.3333, 0.5, 0.1224], ["C", 0.5, 0.8333, 0.1224], ["C", 0.5, 0.3333, 0.1224], ["C", 0.6667, 0.6667, 0.1224], ["C", 0.8333, 0.0, 0.1224], ["C", 0.6667, 0.1667, 0.1224], ["C", 0.8333, 0.5, 0.1224], ["C", 0.0, 0.8333, 0.1224], ["C", 0.0, 0.3333, 0.1224], ["Si", 0.1667, 0.6667, 0.1632], ["Si", 0.3333, 0.0, 0.1632], ["Si", 0.1667, 0.1667, 0.1632], ["Si", 0.3333, 0.5, 0.1632], ["Si", 0.5, 0.8333, 0.1632], ["Si", 0.5, 0.3333, 0.1632], ["Si", 0.6667, 0.6667, 0.1632], ["Si", 0.8333, 0.0, 0.1632], ["Si", 0.6667, 0.1667, 0.1632], ["Si", 0.8333, 0.5, 0.1632], ["Si", 0.0, 0.8333, 0.1632], ["Si", 0.0, 0.3333, 0.1632], ["C", 1.0, 0.5, 0.1767], ["C", 0.1667, 0.8333, 0.1767], ["C", 0.0, 0.0, 0.1767], ["C", 0.1667, 0.3333, 0.1767], ["C", 0.3333, 0.6667, 0.1767], ["C", 0.3333, 0.1667, 0.1767], ["C", 0.5, 0.5, 0.1767], ["C", 0.6667, 0.8333, 0.1767], ["C", 0.5, 1.0, 0.1767], ["C", 0.6667, 0.3333, 0.1767], ["C", 0.8333, 0.6667, 0.1767], ["C", 0.8333, 0.1667, 0.1767], ["Si", 1.0, 0.5, 0.2176], ["Si", 0.1667, 0.8333, 0.2176], ["Si", 0.0, 0.0, 0.2176], ["Si", 0.1667, 0.3333, 0.2176], ["Si", 0.3333, 0.6667, 0.2176], ["Si", 0.3333, 0.1667, 0.2176], ["Si", 0.5, 0.5, 0.2176], ["Si", 0.6667, 0.8333, 0.2176], ["Si", 0.5, 1.0, 0.2176], ["Si", 0.6667, 0.3333, 0.2176], ["Si", 0.8333, 0.6667, 0.2176], ["Si", 0.8333, 0.1667, 0.2176], ["C", 0.1667, 0.6667, 0.2312], ["C", 0.3333, 0.0, 0.2312], ["C", 0.1667, 0.1667, 0.2312], ["C", 0.3333, 0.5, 0.2312], ["C", 0.5, 0.8333, 0.2312], ["C", 0.5, 0.3333, 0.2312], ["C", 0.6667, 0.6667, 0.2312], ["C", 0.8333, 0.0, 0.2312], ["C", 0.6667, 0.1667, 0.2312], ["C", 0.8333, 0.5, 0.2312], ["C", 0.0, 0.8333, 0.2312], ["C", 0.0, 0.3333, 0.2312], ["H", 0.1667, 0.6667, 0.2543], ["H", 0.3333, 0.0, 0.2543], ["H", 0.1667, 0.1667, 0.2543], ["H", 0.3333, 0.5, 0.2543], ["H", 0.5, 0.8333, 0.2543], ["H", 0.5, 0.3333, 0.2543], ["H", 0.6667, 0.6667, 0.2543], ["H", 0.8333, 0.0, 0.2543], ["H", 0.6667, 0.1667, 0.2543], ["H", 0.8333, 0.5, 0.2543], ["H", 0.0, 0.8333, 0.2543], ["H", 0.0, 0.3333, 0.2543], ["O", 0.1671, 0.342, 0.9654], ["B", 0.3214, 0.8966, 0.9524], ["O", 0.0705, 0.6471, 0.7767], ["O", 0.9557, 0.3529, 0.7571], ["N", 0.4732, 0.5091, 0.6306], ["O", 0.2423, 0.7024, 0.8136], ["O", 0.3138, 0.2477, 0.7505], ["O", 0.6609, 0.8312, 0.9649], ["O", 0.6262, 0.0278, 0.8128], ["O", 0.5332, 0.1725, 0.7896], ["O", 0.8331, 0.9956, 0.9167], ["O", 0.1809, 0.3431, 0.7982], ["Ti", 0.8175, 0.4453, 0.8381], ["B", 0.5205, 0.2508, 0.8123], ["Ti", 0.823, 0.8614, 0.9407], ["N", 0.7709, 0.2122, 0.7213], ["O", 0.0186, 0.3361, 0.9151], ["O", 0.0253, 0.5015, 0.9655], ["B", 0.8207, 0.3371, 0.7046], ["B", 0.1844, 0.8001, 0.6965], ["O", 0.4985, 0.0142, 0.6264], ["B", 0.614, 0.107, 0.7898], ["N", 0.6767, 0.3319, 0.6288], ["Ti", 0.2541, 0.2294, 0.7879], ["O", 0.4567, 0.9681, 0.965], ["O", 0.3095, 0.9084, 0.923], ["B", 0.8235, 0.232, 0.7505], ["Ti", 0.0628, 0.4565, 0.8815], ["B", 0.3312, 0.5033, 0.6308], ["O", 0.8866, 0.1087, 0.8136], ["Ti", 0.6745, 0.1738, 0.6493], ["O", 0.801, 0.976, 0.7172], ["B", 0.6765, 0.5599, 0.7559], ["O", 0.7139, 0.5365, 0.6798], ["O", 0.6799, 0.6895, 0.923], ["O", 0.2261, 0.5672, 0.7349], ["N", 0.7363, 0.1274, 0.7723], ["O", 0.0847, 0.9532, 0.9123], ["O", 0.33, 0.6324, 0.6267], ["Ti", 0.054, 0.5427, 0.7451], ["N", 0.6989, 0.179, 0.9074], ["N", 0.1793, 0.8506, 0.6282], ["O", 0.0878, 0.7365, 0.7192], ["N", 0.5098, 0.1047, 0.679], ["B", 0.2847, 0.7289, 0.8418], ["O", 0.1095, 0.7811, 0.8787], ["O", 0.4035, 0.5321, 0.6893], ["O", 0.6501, 0.7577, 0.6708], ["O", 0.851, 0.6674, 0.6267], ["O", 0.9013, 0.4627, 0.8735], ["B", 0.0554, 0.9031, 0.7958], ["B", 0.8538, 0.9101, 0.7049], ["O", 0.1912, 0.837, 0.9667], ["B", 0.3814, 0.3901, 0.9141], ["O", 0.9118, 0.807, 0.7906], ["O", 0.1514, 0.8603, 0.8046], ["B", 0.155, 0.7375, 0.7984], ["Ti", 0.8796, 0.649, 0.7055], ["O", 0.7751, 0.6524, 0.7363], ["O", 0.1936, 0.9189, 0.6806], ["O", 0.8871, 0.4753, 0.7173], ["Ti", 0.0267, 0.8342, 0.6492], ["Ti", 0.8397, 0.4943, 0.6479], ["O", 0.8583, 0.6237, 0.8256], ["B", 0.6611, 0.871, 0.655], ["Ti", 0.5586, 0.5612, 0.6681], ["O", 0.3246, 0.1493, 0.9629], ["B", 0.092, 0.8626, 0.8951], ["B", 0.7634, 0.0804, 0.8002], ["O", 0.9845, 0.4989, 0.6265], ["B", 0.4811, 0.1405, 0.7079], ["Ti", 0.4893, 0.6815, 0.937], ["O", 0.5147, 0.5186, 0.9659], ["O", 0.2677, 0.2504, 0.9108], ["Ti", 0.1626, 0.4887, 0.9441], ["O", 0.3717, 0.8557, 0.8558], ["O", 0.6636, 0.9858, 0.669], ["O", 0.168, 0.6035, 0.9114], ["O", 0.352, 0.499, 0.919], ["O", 0.7117, 0.5667, 0.7845], ["O", 0.8299, 0.1678, 0.9645], ["Ti", 0.3476, 0.0118, 0.6506], ["O", 0.6662, 0.3683, 0.9638], ["O", 0.4019, 0.2674, 0.8124], ["Ti", 0.3633, 0.6639, 0.7077], ["O", 0.6265, 0.3142, 0.8328], ["O", 0.6662, 0.8623, 0.6261], ["O", 0.9211, 0.3952, 0.8154], ["O", 0.4459, 0.1524, 0.9011], ["O", 0.4789, 0.2654, 0.7139], ["O", 0.1069, 0.0464, 0.792], ["Ti", 0.2833, 0.1032, 0.925], ["Ti", 0.6149, 0.0093, 0.7094], ["N", 0.3379, 0.654, 0.9628], ["O", 0.5419, 0.4566, 0.7475], ["O", 0.8229, 0.6723, 0.9642], ["O", 0.0681, 0.3215, 0.8574], ["O", 0.2041, 0.3724, 0.6271], ["O", 0.4696, 0.7855, 0.9087], ["O", 0.4769, 0.0448, 0.728], ["O", 0.9178, 0.8484, 0.6926], ["O", 0.52, 0.4139, 0.9147], ["O", 0.9751, 0.9775, 0.9655], ["B", 0.5711, 0.1642, 0.9043], ["O", 0.9797, 0.6582, 0.6703], ["Ti", 0.6529, 0.5118, 0.9433], ["Ti", 0.3096, 0.777, 0.8927], ["Ti", 0.8455, 0.1702, 0.9254], ["O", 0.2301, 0.6141, 0.8612], ["O", 0.9919, 0.9663, 0.6285], ["O", 0.2798, 0.7553, 0.6884], ["Ti", 0.0218, 0.2985, 0.8199], ["B", 0.83, 0.6675, 0.8], ["O", 0.5187, 0.8165, 0.7218], ["B", 0.4454, 0.3208, 0.7376], ["O", 0.8147, 0.1651, 0.6267], ["O", 0.8093, 0.3345, 0.6748], ["O", 0.3382, 0.1506, 0.6292]]}, "definitions": "The barrier for holes is the channel's valence edge less the insulator's, and that for electrons is the insulator's conduction edge less the channel's. By our own rule, the glass's valence edge passes over one filled level for every 20 anions, which in oxides usually puts it 0.2 to 0.7 eV under the highest, and with nitrogen can put it further. Its conduction edge passes over up to as many empty levels that are spread over fewer than ten atoms.", "run_times": ["r²SCAN and HSE06 on the channel's crystal (8 atoms): 8 s on 16 vCPUs (Intel Xeon).", "melt, quench and vibrations of the glass with PET-MAD, 6 runs (117 atoms): 2,244 to 2,780 s each on 4 vCPUs (AMD EPYC).", "r²SCAN relaxation of the glass in the DFT code, 6 runs (117 atoms): 202 to 978 s each on 16 vCPUs (AMD EPYC, Intel Xeon).", "levels of the glass in the DFT code, once with HSE06 and twice with dielectric-dependent PBE0, 6 runs (117 atoms): 269 to 354 s each on 16 vCPUs (AMD EPYC).", "melt and quench of the insulator on the channel with PET-MAD, 10 runs (286 atoms): 1,189 to 1,949 s each on 16 vCPUs (AMD EPYC).", "r²SCAN relaxation of the stack in the DFT code, 10 runs (382 atoms): 259 to 404 s each on 16 vCPUs (AMD EPYC, Intel Xeon)."]}